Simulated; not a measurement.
{"title": "GeF₂ leaving (*Si)₂GeF₂, on Si(100)-(2×1), with one F on each dimer atom (after 1 F₂)", "sort": "desorption of a product", "process": "chemical etching, by neutral molecules or atoms in a vacuum, with no ions, light or solvent", "equation": "(*Si)₂GeF₂ → the surface without it + GeF₂(g)", "notation": "A star marks an atom that is bound to the rest of the solid, a dot a dangling bond, and (g) one molecule or atom in the gas.", "surface": "Si(100)-(2×1), with one F on each dimer atom. Ge took the place of the reacting Si atom. The surface had already been through (*Si)₂(*SiF)GeF + F₂(g) → (*Si)₂GeF₂ + *SiF₂. Each earlier step gave the lowest such product that a search found, whatever its barrier.", "series": [{"series": "A surface atom desorbs with its end groups (the surface: Si(100)-(2×1), with one F on each dimer atom; the site: 1; the atom's end groups: F₂; the atom's bonds to the solid: 2; the earlier steps: 1 × F₂; what leaves with it: F₂)", "what_changes": "the reacting element", "here": "Ge"}, {"series": "A surface atom desorbs with its end groups (the surface: Si(100)-(2×1), with one X on each dimer atom; the site: 1; the atom's end groups: X₂; the atom's bonds to the solid: 2; the earlier steps: 1 × X₂; the reacting element: Ge; what leaves with it: X₂)", "what_changes": "the halogen X", "here": "F"}], "method": {"slab": "The slab was cut from the bulk crystal, with 7 atomic layers and an H-capped back. The lowest 2 layers and their H are held. For this record DFT relaxed all but the 32 held atoms of the slab's 82 (GeSi₅₅H₁₆F₁₀), in a periodic cell of 10.87 by 10.87 Å at 90° (1.18 nm²) that is 25 Å high.", "dft": "Plane-wave PAW DFT, with a cutoff of 570 eV (around which the plane waves fade out), a 2×2 mesh of k-points shifted from Γ by 0.5 and 0.5 of a step, Gaussian smearing of 0.01 eV and a dipole correction. Each gas is one molecule in a box, at the same cutoff. Structures were converged on r²SCAN+rVV10's own forces, to 0.03 eV/Å unless a doubt says otherwise, by our optimiser, in which a learned potential only chooses the next point. Each energy is then a single point with a search for lower electronic states, magnetic ones included. The values in HSE06-D3(BJ), rev-vdW-DF2 and RPBE are such single points on r²SCAN+rVV10's structures, and not those methods' own minima or saddles. RPBE has no dispersion term, so can put a state that dispersion binds, as it does a large adsorbed molecule, far too high.", "search": "Paths were searched with the potential PET-MAD (PET-MAD-S 1.6, learned from r²SCAN without spin), with D3(BJ) added. From 2 choices of reacting atoms it relaxed 98 poses with the bonds half made, tried to climb from 8 of them to saddles, and drove the bonds from 26 other starts, and found 4 paths, repeats included. The choices were of these sorts: directly; with its two neighbours drawn together. 2 of the lowest paths were then tried in DFT. The record gives the lowest, preferring those without side reactions. Each saddle has a negative curvature in DFT, and was followed down on both sides. A lower path, or another reaction altogether, may exist. Beside those counts, a second search from 25 new starts, with another learned potential, offered DFT two further paths. The path that is given came from it. The lowest product was also sought by a second search, from new starts.", "clusters": "A value “on a cluster” is the slab's in HSE06-D3(BJ), plus the named method's less HSE06-D3(BJ)'s on H18F2GeSi11, which is cut from each structure around the reacting atoms, with H on its 18 cut bonds. A gas is its own cluster. Those runs are the DFT code's, all-electron and scalar-relativistic, with the functionals in x2c-TZVPPall with added diffuse functions, and with no counterpoise correction. Whatever the cluster leaves out, such as most of a molecule's binding by dispersion, stays the hybrid's. As a test of the cut, the change from r²SCAN+rVV10 to HSE06-D3(BJ) in the barrier differs by 0.04 eV between cluster and slab, or 2% of that value.", "zero_point_terms": "They are harmonic, from the vibrations of 11 atoms at and around the reacting bonds, with all the others held."}, "known_errors": ["Against seven measured activation energies of eliminations from silanes, halodisilanes and germanes in the gas, r²SCAN+rVV10 with zero-point terms was off by 0.18 eV on average (8%), and missed our mark on the changes between like reactions (0.28 eV off, or about 100% of their mean size). On those molecules ωB97M-V (7%) and CCSD(T) (5%) met our marks. Taking SiF₂, SiCl₂, GeCl₂ or GeBr₂ out of a whole dimer on a perfect (100) terrace needed about twice the energy that their measured desorption temperatures imply (2.1 eV or 93% more, for an assumed prefactor of 10¹⁴ per second), which missed our mark, so a real face probably loses them by another route.", "In a random 44 steps with a whole barrier, a harder search from another seed moved that by a mean 0.04 eV (3%), and lowered no highest saddle by over 0.05 eV, but in two it found only a barrier 0.3 or 0.5 eV (5 or 48%) higher. Of eight with a partial or stray path, it lowered one by 1.05 eV (75% of those barriers' mean). Of 11 with no barrier, it gave a saddle in one. ", "Energies are electronic ones, extrapolated to no smearing, with no zero-point, thermal or entropy terms and no spin–orbit coupling. They hold for this slab and coverage, and the slab's size wasn't varied for this case.", "A surface that earlier steps prepared may not be in its lowest form. "], "reacting_bonds": {"mechanism_searched": "The reacting Ge atom and its F₂ are drawn away from every atom that holds them.", "site_and_mechanism": "with its two neighbours drawn together", "bonds_to_break": ["Ge49–Si41", "Ge49–Si48"], "pairs_that_the_search_drew_together": ["Si41–Si48"]}, "outcome": "One saddle was found on the path. The step's largest rise is from the surface before the step to the products apart.", "values": [{"quantity": "barrier", "definition": "The energy of the saddle less that of the surface before the step.", "eV": {"r²SCAN+rVV10": 2.02, "HSE06-D3(BJ)": 2.11, "rev-vdW-DF2": 1.6, "RPBE": 1.59, "ωB97M-V on a cluster": 2.24}, "agreement": "The slab's 3 methods with dispersion span 0.51 eV, or 25% of r²SCAN+rVV10's value.", "zero_point_term_to_add_eV": {"r²SCAN+rVV10": -0.06}}, {"quantity": "reverse barrier", "definition": "The energy of the saddle less that of the path's end.", "eV": {"r²SCAN+rVV10": 0.16, "HSE06-D3(BJ)": 0.28, "rev-vdW-DF2": 0.28, "RPBE": 0.33, "ωB97M-V on a cluster": 0.35}, "agreement": "The slab's 3 methods with dispersion span 0.12 eV, or 75% of r²SCAN+rVV10's value.", "zero_point_term_to_add_eV": {"r²SCAN+rVV10": 0.01}}, {"quantity": "largest rise", "definition": "Each method's own largest rise from one state to a later one, between the reactants and the products, among the states that it calculated. In r²SCAN+rVV10 it's from the surface before the step to the products apart.", "eV": {"r²SCAN+rVV10": 2.43, "HSE06-D3(BJ)": 2.41, "rev-vdW-DF2": 1.75, "RPBE": 1.59, "ωB97M-V on a cluster": 2.31}, "agreement": "The slab's 3 methods with dispersion span 0.68 eV, or 28% of r²SCAN+rVV10's value.", "zero_point_term_to_add_eV": {"r²SCAN+rVV10": -0.09}}, {"quantity": "reaction energy", "definition": "The energy of the products apart less that of the surface before the step. It's negative where the step releases energy. The surface after is the lowest of 2 relaxed forms.", "eV": {"r²SCAN+rVV10": 2.43, "HSE06-D3(BJ)": 2.41, "rev-vdW-DF2": 1.75, "RPBE": 0.99, "ωB97M-V on a cluster": 2.31}, "agreement": "The slab's 3 methods with dispersion agree on the sign, and span 0.68 eV, or 28% of r²SCAN+rVV10's value. RPBE, without dispersion, has the same sign as r²SCAN+rVV10.", "zero_point_term_to_add_eV": {"r²SCAN+rVV10": -0.09}}, {"quantity": "reaction energy before anything leaves", "definition": "The energy of the path's end less that of the surface before the step.", "eV": {"r²SCAN+rVV10": 1.86, "HSE06-D3(BJ)": 1.83, "rev-vdW-DF2": 1.32, "RPBE": 1.26, "ωB97M-V on a cluster": 1.89}, "agreement": "The slab's 3 methods with dispersion agree on the sign, and span 0.54 eV, or 29% of r²SCAN+rVV10's value. RPBE, without dispersion, has the same sign as r²SCAN+rVV10.", "zero_point_term_to_add_eV": {"r²SCAN+rVV10": -0.07}}, {"quantity": "desorption energy of what leaves", "definition": "The energy of the products apart less that of the path's end. It includes the surface's relaxation afterwards, and no barrier to it was searched for.", "eV": {"r²SCAN+rVV10": 0.58, "HSE06-D3(BJ)": 0.58, "rev-vdW-DF2": 0.43, "RPBE": -0.28, "ωB97M-V on a cluster": 0.43}, "agreement": "The slab's 3 methods with dispersion agree on the sign, and span 0.15 eV, or 26% of r²SCAN+rVV10's value. RPBE, without dispersion, has the opposite sign to r²SCAN+rVV10.", "zero_point_term_to_add_eV": {"r²SCAN+rVV10": -0.02}}], "rate_constants": {"about": "log₁₀ of rates in s⁻¹ over one saddle at one site, by harmonic transition-state theory. Each takes its method's energies, and r²SCAN+rVV10's quantum vibrations of the atoms that the zero-point terms cover, with those under 50 cm⁻¹ raised to that. The spread is that of the methods with dispersion. It isn't the whole error, since tunnelling, other paths, anharmonic motion and the other atoms' entropy are left out. None is given where a barrier is too low for the theory, or from a molecule that the method binds by under 3kT. They haven't been checked against measurements, and aren't rates of growth or etching.", "tables": [{"of": "From the surface before the step over the saddle. The products lie above this saddle, so the whole step can be far slower.", "rates": [{"celsius": 25, "log10_per_second": {"r²SCAN+rVV10": -19.7, "HSE06-D3(BJ)": -21.1, "rev-vdW-DF2": -12.6, "RPBE": -12.5, "ωB97M-V on a cluster": -23.4}, "spread_in_decades": 10.8}, {"celsius": 250, "log10_per_second": {"r²SCAN+rVV10": -5.1, "HSE06-D3(BJ)": -6.0, "rev-vdW-DF2": -1.1, "RPBE": -1.0, "ωB97M-V on a cluster": -7.2}, "spread_in_decades": 6.1}, {"celsius": 600, "log10_per_second": {"r²SCAN+rVV10": 2.6, "HSE06-D3(BJ)": 2.1, "rev-vdW-DF2": 5.0, "RPBE": 5.1, "ωB97M-V on a cluster": 1.3}, "spread_in_decades": 3.7}]}, {"of": "Backwards from the path's end over the saddle.", "rates": [{"celsius": 25, "log10_per_second": {"r²SCAN+rVV10": 9.1, "HSE06-D3(BJ)": 7.1, "rev-vdW-DF2": 7.2, "RPBE": null, "ωB97M-V on a cluster": 5.9}, "spread_in_decades": 3.2}, {"celsius": 250, "log10_per_second": {"r²SCAN+rVV10": 10.3, "HSE06-D3(BJ)": 9.2, "rev-vdW-DF2": 9.2, "RPBE": null, "ωB97M-V on a cluster": 8.5}, "spread_in_decades": 1.8}, {"celsius": 600, "log10_per_second": {"r²SCAN+rVV10": 10.9, "HSE06-D3(BJ)": 10.3, "rev-vdW-DF2": 10.3, "RPBE": null, "ωB97M-V on a cluster": 9.8}, "spread_in_decades": 1.1}]}]}, "notes": ["A separate search over sites and conformers found no product of this equation alone that lies more than 0.05 eV below this path's.", "HSE06-D3(BJ)'s values, and those on a cluster that build on them, are less sure, since the program warned of the saddle and the path's end (dispersion reference change)."], "states": {"about": "All of these are r²SCAN+rVV10's, unless a key names another method. An atom's number is its place in the cell, and a bonded neighbour is any atom within about 1.3 times the sum of the covalent radii, which at a saddle can be a mere contact. Energies count from the surface before the step, with any arriving gas far away. An imaginary wavenumber is from DFT's curvature along a direction that the optimiser's model gave, so its size is a lower limit. Bader's charges are left out where their basins were doubtful, and on a slab with covalent bonds between like atoms, where their signs can mislead. Löwdin's are on another scale, and are too positive by the electrons that their orbitals miss, as their mean shows. A slab's gap and edges are those of the whole thin slab at its k-points, surface states and underside included, so they aren't the material's own. Those points omit Γ, so they can overstate even the slab's gap, and serve only to compare states. Where a molecule has no bound empty level, its LUMO is a state of its box. The dipole is the whole cell's, and is positive where its positive end is on top.", "in_order": [{"state": "the surface before the step", "is": "a minimum", "energy_eV": 0.0, "lengths_Å": {"Ge49–Si41": 2.39, "Ge49–Si48": 2.39, "Si41–Si48": 4.04}, "bonded_neighbours_Å": {"Si41": "Si50 2.35, Si37 2.35, Si34 2.37, Ge49 2.39", "Si48": "Si56 2.35, Si36 2.35, Si33 2.37, Ge49 2.39", "Ge49": "F81 1.72, F73 1.77, Si48 2.39, Si41 2.39"}, "loewdin_charges_e": {"Si41": -0.05, "Si48": -0.05, "Ge49": 1.04, "mean of all atoms": 0.04}, "gap_eV": {"r²SCAN+rVV10": 1.43, "HSE06-D3(BJ)": 1.89}, "band_edges_from_the_vacuum_eV": {"r²SCAN+rVV10": {"highest_filled": -6.88, "lowest_empty": -5.45}, "HSE06-D3(BJ)": {"highest_filled": -7.26, "lowest_empty": -5.37}}, "dipole_e_Å": -1.13}, {"state": "the path's start", "is": "a minimum", "energy_eV": 0.0, "lengths_Å": {"Ge49–Si41": 2.4, "Ge49–Si48": 2.4, "Si41–Si48": 4.03}}, {"state": "the saddle", "is": "a saddle", "energy_eV": 2.02, "lengths_Å": {"Ge49–Si41": 2.74, "Ge49–Si48": 3.03, "Si41–Si48": 3.5}, "imaginary_wavenumber_per_cm": 134, "bonded_neighbours_Å": {"Si41": "Si37 2.34, Si34 2.37, Si50 2.40, Ge49 2.74", "Si48": "Si36 2.34, Si33 2.36, Si56 2.40", "Ge49": "F81 1.74, F73 1.79, Si41 2.74"}, "loewdin_charges_e": {"Si41": 0.07, "Si48": -0.02, "Ge49": 0.9, "mean of all atoms": 0.04}, "gap_eV": {"r²SCAN+rVV10": 0.69, "HSE06-D3(BJ)": 1.02}, "dipole_e_Å": -1.0}, {"state": "the path's end", "is": "a minimum", "energy_eV": 1.86, "lengths_Å": {"Ge49–Si41": 3.01, "Ge49–Si48": 3.57, "Si41–Si48": 3.22}, "bonded_neighbours_Å": {"Si41": "Si37 2.36, Si34 2.38, Si50 2.45", "Si48": "Si36 2.34, Si33 2.37, Si56 2.43", "Ge49": "F81 1.74, F73 1.81"}, "loewdin_charges_e": {"Si41": -0.08, "Si48": 0.12, "Ge49": 0.95, "mean of all atoms": 0.04}, "gap_eV": {"r²SCAN+rVV10": 0.78, "HSE06-D3(BJ)": 1.18}, "dipole_e_Å": -0.95}, {"state": "the surface after the step", "is": "a minimum", "lengths_Å": {"Si41–Si48": 3.05}, "bonded_neighbours_Å": {"Si41": "Si37 2.36, Si34 2.38, Si50 2.46", "Si48": "Si36 2.36, Si33 2.38, Si56 2.46"}, "loewdin_charges_e": {"Si41": 0.0, "Si48": 0.0, "mean of all atoms": 0.04}, "gap_eV": {"r²SCAN+rVV10": 0.92, "HSE06-D3(BJ)": 1.33}, "band_edges_from_the_vacuum_eV": {"r²SCAN+rVV10": {"highest_filled": -6.67, "lowest_empty": -5.75}, "HSE06-D3(BJ)": {"highest_filled": -7.03, "lowest_empty": -5.69}}, "dipole_e_Å": -0.92}, {"state": "the leaving gas", "is": "a molecule of GeF₂", "bonded_neighbours_Å": {"Ge49": "F73 1.74, F81 1.74"}, "loewdin_charges_e": {"Ge49": 1.08, "mean of all atoms": 0.05}, "homo_lumo_gap_eV": {"r²SCAN+rVV10": 4.84, "HSE06-D3(BJ)": 5.73}}]}, "structures": {"about": "Positions in Å of the reacting groups and the atoms that hold them, with the vacuum along +z. The minima and saddles are r²SCAN+rVV10's. The slab is periodic in its plane, so two bonded atoms may be printed a cell apart.", "the path's start": "Si33 -0.03 5.43 12.45; Si34 2.73 8.18 12.45; Si36 2.74 2.74 12.29; Si37 5.41 5.41 12.29; Si41 4.19 6.82 13.73; Si48 1.34 3.96 13.73; Ge49 2.59 5.57 15.00; Si50 5.98 7.68 14.97; Si56 0.47 2.17 14.97; F73 1.34 6.82 15.18; F81 2.86 5.29 16.67", "the saddle": "Si33 0.02 5.45 12.48; Si34 2.67 8.16 12.48; Si36 2.73 2.75 12.27; Si37 5.39 5.37 12.26; Si41 4.07 6.67 13.69; Si48 1.59 4.20 13.71; Ge49 2.60 6.02 15.92; Si50 5.90 7.62 14.92; Si56 0.60 2.37 14.93; F73 0.92 6.46 15.52; F81 2.22 4.60 16.85", "the path's end": "Si33 0.01 5.48 12.47; Si34 2.70 8.13 12.48; Si36 2.77 2.76 12.26; Si37 5.37 5.39 12.29; Si41 3.87 6.50 13.75; Si48 1.60 4.22 13.68; Ge49 2.26 6.57 16.28; Si50 5.78 7.51 14.91; Si56 0.64 2.38 14.95; F73 0.69 5.94 15.63; F81 2.62 5.12 17.17"}, "run_times": ["r²SCAN+rVV10 relaxation, with the learned potential PET-MAD choosing the steps, 9 runs (79 to 82 atoms): 28 to 138 s each on 16 vCPUs (AMD EPYC, Intel Xeon).", "r²SCAN+rVV10 single point, with a search for lower electronic states, 13 runs (79 to 82 atoms): 47 to 335 s each on 16 vCPUs (AMD EPYC, Intel Xeon).", "search for the lowest product with the learned potential PET-MAD and D3(BJ), 2 runs (82 atoms): 113 to 406 s each on 16 vCPUs (AMD EPYC).", "r²SCAN+rVV10 relaxation of a molecule in the DFT code, with the learned potential PET-MAD choosing the steps, 2 runs (2 to 3 atoms): 16 to 24 s each on 8 vCPUs (AMD EPYC).", "r²SCAN+rVV10 single point of a molecule in the DFT code, with a search for lower electronic states, 2 runs (2 to 3 atoms): 18 to 22 s each on 8 vCPUs (AMD EPYC).", "relaxations with the learned potential PET-MAD and D3(BJ) (82 atoms): 217 s on 8 vCPUs (AMD EPYC).", "search for the step's paths with the learned potential PET-MAD and D3(BJ) (82 atoms): 5,419 s on 16 vCPUs (AMD EPYC).", "starts for a second search with the learned potential PET-MAD and D3(BJ) (82 atoms): 280 s on 8 vCPUs (AMD EPYC).", "searches for saddles and their ends with a learned potential, and not DFT (82 atoms): 28 s on one shared H100.", "single points on a second search's paths with the learned potential PET-MAD and D3(BJ) (82 atoms): 29 s on 4 vCPUs (AMD EPYC).", "r²SCAN+rVV10 search for saddles and their ends in the DFT code, with the learned potential PET-MAD choosing the steps (82 atoms): 1,696 s on 16 vCPUs (Intel Xeon).", "first guesses at the step's saddles with the learned potential PET-MAD and D3(BJ) (82 atoms): 149 s on 16 vCPUs (Intel Xeon).", "relaxations with a learned potential, and not DFT (79 atoms): 7 s on one shared H100.", "checks of the proposed structures with the learned potential PET-MAD and D3(BJ) (82 atoms): 21 s on 8 vCPUs (AMD EPYC).", "rev-vdW-DF2 single point of a molecule in the DFT code, with a search for lower electronic states (3 atoms): 16 s on 8 vCPUs (AMD EPYC).", "RPBE single point of a molecule in the DFT code, with a search for lower electronic states (3 atoms): 9 s on 8 vCPUs (AMD EPYC).", "HSE06-D3(BJ) single point of a molecule in the DFT code, with a search for lower electronic states (3 atoms): 20 s on 8 vCPUs (AMD EPYC).", "rev-vdW-DF2 single point, with a search for lower electronic states (82 atoms): 49 s on 16 vCPUs (AMD EPYC).", "RPBE single point, with a search for lower electronic states (82 atoms): 49 s on 16 vCPUs (AMD EPYC).", "HSE06-D3(BJ) single point, with a search for lower electronic states (82 atoms): 21 s on one H200.", "rev-vdW-DF2 single points on 3 structures in the DFT code, with a search for lower electronic states (82 atoms): 265 s on 16 vCPUs (Intel Xeon).", "RPBE single points on 3 structures in the DFT code, with a search for lower electronic states (82 atoms): 133 s on 16 vCPUs (AMD EPYC).", "HSE06-D3(BJ) single points on 3 structures in the DFT code, with a search for lower electronic states (82 atoms): 49 s on one H200.", "r²SCAN+rVV10 force constants by finite differences in the DFT code, 4 runs (79 to 82 atoms): 291 to 758 s each on 16 vCPUs (AMD EPYC, Intel Xeon).", "r²SCAN+rVV10 force constants by finite differences in the DFT code (3 atoms): 53 s on 8 vCPUs (AMD EPYC).", "single points of a molecule or a capped cluster in HSE06-D3(BJ), ωB97M-V, r²SCAN+rVV10, in a triple-zeta basis, in the DFT code, 5 runs (3 to 32 atoms): 8 to 90 s each on 8 vCPUs (AMD EPYC)."]}